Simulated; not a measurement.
{"series": "Binding of NH₂OH, to give Ag(I) with n × hydroxylamine, at a net charge of +1", "what_changes": "the number of ligands, n", "about": "These values are gathered from the members' own records, and the series may have further members that aren't given here. A pair of members is compared in the methods that have both. The methods disagree on it if two put it in opposite orders, each by more than any stated margin, and it's otherwise too close to tell if one is within that margin. Signs are counted likewise. A percentage is null where the mean size is within the margin. Agreement between methods doesn't show that they're right.", "quantities": [{"quantity": "log₁₀ K of binding, with 12 outer waters", "methods_and_checks": ["Single points in def2-TZVPD and SMD water, with any CCSD(T) in a local approximation (DLPNO) and near its basis limit, on B3LYP-D4's structures and vibrations of the lowest forms that a learned potential proposed, at 25 °C. Any CCSD(T) has ωB97M-V's outer waters. All methods share their arrangements, which scatter by about 6 kJ/mol a solute, so small differences between members may be chance. Against 553 binding constants that were measured, or follow from measured constants, ωB97M-V's values with 12 outer waters were 2.5 powers of ten off on average (50% of their mean size), with a mean error of +1.8. The other methods' average misses were: PBE0-D3(BJ) 3.3, r²SCAN-D4 2.9, CCSD(T) 2.5 (on 131). Between like-charged cases that differ only in the ion or the ligand, the 2741 changes were off by 67% of their measured mean size, and 92% of the 1754 of a power of ten or more had the right sign. Within one oxidation state, the 2708 changes were off by 67% of their measured mean size, and 92% of the 1736 of a power of ten or more had the right sign. The check of ωB97M-V, whose marks were 2 powers of ten, 50% and 85%, was missed."], "members": [{"member": "n = 1", "note": "[Ag(H₂O)₄]⁺ + NH₂OH ⇌ [Ag(NH₂OH)(H₂O)₂]⁺ + 2 H₂O. Its record lists a doubt.", "ωB97M-V": 0.8, "PBE0-D3(BJ)": 2.5, "r²SCAN-D4": 1.5}, {"member": "n = 2", "note": "[Ag(NH₂OH)(H₂O)₂]⁺ + NH₂OH ⇌ [Ag(NH₂OH)₂(H₂O)₂]⁺.", "ωB97M-V": 1.8, "PBE0-D3(BJ)": 2.0, "r²SCAN-D4": 2.4}], "agreement": {"margin": 0.5, "all methods": {"on_each_member's_sign": {"agree": 2, "disagree": 0}, "on_each_pair's_order": {"agree": 0, "disagree": 0, "too_close_to_tell": 1}}, "PBE0-D3(BJ) against ωB97M-V": {"on_each_member's_sign": {"agree": 2, "disagree": 0}, "on_each_pair's_order": {"agree": 0, "disagree": 0, "too_close_to_tell": 1}, "mean_difference": 0.95, "mean_absolute_difference_as_percent_of_the_mean_size": 73.1, "mean_absolute_difference_in_changes_between_members_as_percent_of_their_mean_size": 150.0}, "r²SCAN-D4 against ωB97M-V": {"on_each_member's_sign": {"agree": 2, "disagree": 0}, "on_each_pair's_order": {"agree": 1, "disagree": 0}, "mean_difference": 0.65, "mean_absolute_difference_as_percent_of_the_mean_size": 50.0, "mean_absolute_difference_in_changes_between_members_as_percent_of_their_mean_size": 10.0}}}, {"quantity": "log₁₀ K of binding, with no outer waters", "methods_and_checks": ["Single points in def2-TZVPD and SMD water, with any CCSD(T) in a local approximation (DLPNO) and near its basis limit, on B3LYP-D4's structures and vibrations of the lowest forms that a learned potential proposed, at 25 °C. Each species' form was chosen by ωB97M-V, allowing for outer waters, and so needn't be its lowest without them, or in another method. Against 553 binding constants that were measured, or follow from measured constants, ωB97M-V's values with no outer waters were 9.3 powers of ten off on average (185% of their mean size), with a mean error of +9.3. The other methods' average misses were: PBE0-D3(BJ) 10.0, r²SCAN-D4 10.1, LC-ωPBE-D3(BJ) 10.4, CCSD(T) 9.1 (on 188). Between like-charged cases that differ only in the ion or the ligand, the 2741 changes were off by 121% of their measured mean size, and 93% of the 1754 of a power of ten or more had the right sign. Within one oxidation state, the 2708 changes were off by 120% of their measured mean size, and 93% of the 1736 of a power of ten or more had the right sign. The check of ωB97M-V, whose marks were 2 powers of ten, 50% and 85%, was missed."], "members": [{"member": "n = 1", "note": "[Ag(H₂O)₅]⁺ + NH₂OH ⇌ [Ag(NH₂OH)(H₂O)₃]⁺ + 2 H₂O. Its record lists a doubt.", "ωB97M-V": 4.7, "PBE0-D3(BJ)": 6.2, "r²SCAN-D4": 5.7, "LC-ωPBE-D3(BJ)": 6.0, "CCSD(T)": 6.0}, {"member": "n = 2", "note": "[Ag(NH₂OH)(H₂O)₃]⁺ + NH₂OH ⇌ [Ag(NH₂OH)₂(H₂O)]⁺ + 2 H₂O.", "ωB97M-V": 3.3, "PBE0-D3(BJ)": 5.0, "r²SCAN-D4": 4.8, "LC-ωPBE-D3(BJ)": 4.5, "CCSD(T)": 4.9}], "agreement": {"margin": 0.5, "all methods": {"on_each_member's_sign": {"agree": 2, "disagree": 0}, "on_each_pair's_order": {"agree": 1, "disagree": 0}}, "PBE0-D3(BJ) against ωB97M-V": {"on_each_member's_sign": {"agree": 2, "disagree": 0}, "on_each_pair's_order": {"agree": 1, "disagree": 0}, "mean_difference": 1.6, "mean_absolute_difference_as_percent_of_the_mean_size": 40.0, "mean_absolute_difference_in_changes_between_members_as_percent_of_their_mean_size": 14.3}, "r²SCAN-D4 against ωB97M-V": {"on_each_member's_sign": {"agree": 2, "disagree": 0}, "on_each_pair's_order": {"agree": 1, "disagree": 0}, "mean_difference": 1.25, "mean_absolute_difference_as_percent_of_the_mean_size": 31.2, "mean_absolute_difference_in_changes_between_members_as_percent_of_their_mean_size": 35.7}, "LC-ωPBE-D3(BJ) against ωB97M-V": {"on_each_member's_sign": {"agree": 2, "disagree": 0}, "on_each_pair's_order": {"agree": 1, "disagree": 0}, "mean_difference": 1.25, "mean_absolute_difference_as_percent_of_the_mean_size": 31.2, "mean_absolute_difference_in_changes_between_members_as_percent_of_their_mean_size": 7.1}, "CCSD(T) against ωB97M-V": {"on_each_member's_sign": {"agree": 2, "disagree": 0}, "on_each_pair's_order": {"agree": 1, "disagree": 0}, "mean_difference": 1.45, "mean_absolute_difference_as_percent_of_the_mean_size": 36.3, "mean_absolute_difference_in_changes_between_members_as_percent_of_their_mean_size": 21.4}}}, {"quantity": "the product's shortest bond from the centre to that ligand, in Å", "methods_and_checks": ["B3LYP-D4 in C-PCM water, with no outer waters. Each species' form was chosen by ωB97M-V, allowing for outer waters, and so needn't be its lowest without them, or in another method."], "members": [{"member": "n = 1", "note": "In [Ag(NH₂OH)(H₂O)₃]⁺.", "B3LYP-D4": 2.227}, {"member": "n = 2", "note": "In [Ag(NH₂OH)₂(H₂O)]⁺.", "B3LYP-D4": 2.166}]}]}